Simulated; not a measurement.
{"formula": "Co5Zn3", "space_group": "Cmmm", "property": "electric field gradients and quadrupole couplings", "method": {"name": "r²SCAN", "program": "dft", "known_error": "In our tests on 74 crystals, none a known magnet or with a U, 83 quadrupole couplings lay typically 10% from the measured ones, but small ones can be far off, and in four salts with nearly degenerate d orbitals Fe's Mössbauer splittings were mostly 1.6 to 3 times too large."}, "notes": ["The gradients are for atoms at rest. Vzz is the tensor's principal value of largest size. A coupling is the size of eQVzz/h, for the isotope's tabulated quadrupole moment Q (Stone, IAEA, INDC(NDS)-0833, 2021). A site's number counts its element's sites in the structure's order.", "The gradients are those of the magnetic state, whose order, uneven filling of the orbitals or slight distortion can give a site a gradient or an asymmetry that the structure's symmetry forbids. Where it makes a site's atoms differ, the largest is given. An NQR line leaves out the hyperfine field of that order, which would split it.", "The remaining notes are on the crystal's structure and ground state.", "r²SCAN puts the magnetic metals Cr, Fe and Co too low in energy beside many of their compounds, so one that has been made can seem unstable, most of all where that element is among its competing phases.", "r²SCAN can give a metal moments that are too large, or that the real one lacks, and can choose the wrong order."], "caution": "Some of these results are doubtful; see the notes after them.", "values": {"sites": {"Co1": {"Vzz_1e21_V_per_m2": 0.75, "asymmetry": 0.76, "Vzz_axis": "along b", "isotope": "59Co", "quadrupole_coupling_size_MHz": 7.64, "highest_NQR_line_MHz": 1.54}, "Co2": {"Vzz_1e21_V_per_m2": -2.39, "asymmetry": 0.8, "Vzz_axis": "at 74° to its shortest bond (to Co)", "isotope": "59Co", "quadrupole_coupling_size_MHz": 24.3, "highest_NQR_line_MHz": 4.85}, "Co3": {"Vzz_1e21_V_per_m2": -2.84, "asymmetry": 0.41, "Vzz_axis": "along a", "isotope": "59Co", "quadrupole_coupling_size_MHz": 28.8, "highest_NQR_line_MHz": 6.06}, "Zn1": {"Vzz_1e21_V_per_m2": -3.76, "asymmetry": 0.04, "isotope": "67Zn", "quadrupole_coupling_size_MHz": 11.1, "highest_NQR_line_MHz": 3.32}, "Zn2": {"Vzz_1e21_V_per_m2": -2.23, "asymmetry": 0.36, "isotope": "67Zn", "quadrupole_coupling_size_MHz": 6.58, "highest_NQR_line_MHz": 1.93}}}, "structure": {"cell": {"a": 7.472, "b": 6.98, "c": 3.61}, "sites": [["Co", "2a", 0, 0, 0], ["Co", "4e", 0.25, 0.25, 0], ["Co", "4h", 0.2432, 0, 0.5], ["Zn", "2b", 0.5, 0, 0], ["Zn", "4j", 0, 0.2476, 0.5]], "relaxed_in": "r²SCAN", "starting_structure": "a calculated one from the Alexandria database"}, "ground_state": {"method": "r²SCAN", "program": "dft", "energy_above_hull_meV_per_atom": 89, "magnetic_order": "ferromagnetic"}, "notes_on_the_results": {"notes": ["By Löwdin's projections, Co1's d orbitals hold 7.85 electrons, and dxy + dx²−y² − (dxz + dyz)/2 − dz² is −0.05, with z along the axis of Vzz; Co2's d orbitals hold 7.83 electrons, and dxy + dx²−y² − (dxz + dyz)/2 − dz² is −0.18, with z along the axis of Vzz; Co3's d orbitals hold 7.86 electrons, and dxy + dx²−y² − (dxz + dyz)/2 − dz² is −0.19, with z along the axis of Vzz. These counts move charge from anions to cations, so they compare only between sites with like neighbours, and to about 0.03 electron. A positive imbalance makes Vzz more positive, but uneven p orbitals, which aren't counted, often outweigh it.", "At Zn1 and Zn2, a coarser mesh of k-points may change the gradient by up to a quarter, or by 0.04 × 10²¹ V/m² where it is small.", "Where the asymmetry is near 1, Vzz's sign and axis say little.", "The remaining notes are on the crystal's structure and ground state.", "The search of magnetic orders also led to another form, with space group Cmmm and 11.78 Å³ per atom, which is 18 meV per atom lower, and which the energy above the hull doesn't count."]}, "run_times": {"this_property": ["r²SCAN single point with electric field gradients, 2 runs (8 atoms, spin-polarised): 68 s (1,944 k-points) and 2.3 min (4,096 k-points) on 16 vCPUs (AMD EPYC).", "r²SCAN single point (8 atoms, 882 k-points, spin-polarised): 49 s on 16 vCPUs (AMD EPYC).", "Together these used 69 vCPU-minutes."]}}